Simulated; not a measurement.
{"series": "one dangling bond's passivants (at H134, a dangling bond on N, backed by three Si) in a stack of Si₃N₄ on Si(111), by the passivant", "what_changes": "the passivant", "about": "These values are gathered from the members' own records, and the series may have further members that aren't given here. A pair of members is compared in the methods that have both. The methods disagree on it if two put it in opposite orders, each by more than any stated margin, and it's otherwise too close to tell if one is within that margin. Signs are counted likewise. A percentage is null where the mean size is within the margin. Agreement between methods doesn't show that they're right.", "quantities": [{"quantity": "the binding energy against the free atoms or radicals, in eV, with the Fermi level at mid-gap in Si", "methods_and_checks": ["Plane-wave PAW DFT, with waves that fade out about a cutoff of 510 eV and end at 561, the one k-point (¼, ¼, ¼) and 0.01 eV of Gaussian smearing. The meta-GGA r²SCAN and the screened hybrid HSE06 each relaxed all the atoms, at a fixed lattice. The learned potential PET-MAD proposed the forms. Each defect is in its lowest held charge, and a group such as OH is whole unless a note says otherwise. A layer's band edges are calculated apart, in the same functional on a k-mesh, and lined up by the potential at its inner atoms. They are the bulk material's, and lack a thin layer's confinement, though a monolayer's are those of the lone sheet. A crystal's have r²SCAN's shift from spin–orbit coupling, which nothing else has, and a glass's lie in the tails of its bands. Against 10 measured activation energies of H₂'s reaction with dangling bonds and of the H's loss, with zero-point terms, HSE06 was 0.35 eV off on average (16% of their size). That missed our marks, but beat predicting no change between like cases. The others' mean misses were: HISS 0.36 eV (17%), r²SCAN 0.39 eV (18%). At the Si and Ge of a channel, its barriers counted from H₂ in the gas were on average 0.33 eV too low (21%), and its energies to free an H atom 0.48 eV too high (18%). Some of the measured barriers count from H₂ dissolved in the oxide, which could move that first error by 0.1 eV (6%) either way. Those are all in Si, SiGe, SiC or SiO₂, and no other material's, passivant's or step's energy was checked. r²SCAN's anharmonic X–H stretches were on average 2.6% from 12 measured ones, some of them on free surfaces. That failed our check, as it did no better between like cases than predicting no change. Against 10 measured levels of dangling bonds at Si and SiC under SiO₂, HSE06 was 0.58 eV off on average (28% of the gap). That failed our check, as it did no better between like cases than predicting no change. On Si its +1/0 levels were on average 0.31 eV too low (28%), and its 0/−1 levels 0.13 eV too high (12%). On SiC those of a C adatom over a second-layer C, which may not be the measured centre, were 2.01 eV too high (62%). Against 46 measured levels of main-group defects in bulk crystals, placed in the middle of such stacks' channels, HSE06 gave a value for 43, and was 0.13 eV off on average (7% of the gap). That missed our marks, but beat predicting no change between like cases. Against 24 measured levels of transition metals placed likewise, HSE06 was 0.18 eV off on average (13% of the gap). That passed our check. Against 9 measured levels in insulators, which are less surely assigned, HSE06 gave a value for 7, and was 0.54 eV off on average (8% of the insulator's calculated gap), mostly too low. That missed our marks, but beat predicting no change between like cases. Against 36 measured valence offsets at insulators, HSE06 was 0.73 eV off on average (36% of their size), mostly too low. That missed our marks, but beat predicting no change between like cases. HSE06's isotropic hyperfine couplings were a median of 22% from 9 measured ones. That missed our marks, but beat predicting no change between like cases. For Si₃N₄ on Si(111), the HSE06 barrier for holes from Si into amorphous Si₃N₄, as a mean over its interfaces, is 0.50 eV (26%) under the median of 5 laboratories' measurements. For Si₃N₄ on Si(111), the HSE06 barrier for electrons from the valence edge of Si into amorphous Si₃N₄, as a mean over its interfaces, is 0.13 eV (4%) under one laboratory's measurement. At the nitride's K centre (a dangling bond on Si with three N behind it), HSE06 had the neutral's spin on that Si, as measured, at 6 of 6 sites, and the measured negative U at 2 of 6 sites (with no value at 1). The mean of its two levels was 1.22 eV too low (27% of the gap). This is no independent check. "], "members": [{"member": "F", "note": "At mid-gap HSE06 has the charge −1 when bare, and 0 with the passivant. The stack was built round an H atom at this site, so a larger passivant may have less room than one that was there as the insulator grew.", "HSE06": 0.14, "HISS": 0.05, "r²SCAN": 0.21}, {"member": "H", "note": "At mid-gap HSE06 has the charge −1 when bare, and 0 with the passivant.", "HSE06": 2.9, "HISS": 2.97, "r²SCAN": 2.8}], "agreement": {"margin": 0.05, "all methods": {"on_each_member's_sign": {"agree": 1, "disagree": 0, "too_close_to_tell": 1}, "on_each_pair's_order": {"agree": 1, "disagree": 0}}, "HISS against HSE06": {"on_each_member's_sign": {"agree": 1, "disagree": 0, "too_close_to_tell": 1}, "on_each_pair's_order": {"agree": 1, "disagree": 0}, "mean_difference": -0.01, "mean_absolute_difference_as_percent_of_the_mean_size": 5.3, "mean_absolute_difference_in_changes_between_members_as_percent_of_their_mean_size": 5.8}, "r²SCAN against HSE06": {"on_each_member's_sign": {"agree": 2, "disagree": 0}, "on_each_pair's_order": {"agree": 1, "disagree": 0}, "mean_difference": -0.015, "mean_absolute_difference_as_percent_of_the_mean_size": 5.6, "mean_absolute_difference_in_changes_between_members_as_percent_of_their_mean_size": 6.2}}}, {"quantity": "the energy that passivation takes up, in eV, with atoms exchanged with their elements and the Fermi level at mid-gap in Si", "methods_and_checks": ["Plane-wave PAW DFT, with waves that fade out about a cutoff of 510 eV and end at 561, the one k-point (¼, ¼, ¼) and 0.01 eV of Gaussian smearing. The meta-GGA r²SCAN and the screened hybrid HSE06 each relaxed all the atoms, at a fixed lattice. The learned potential PET-MAD proposed the forms. Each defect is in its lowest held charge, and a group such as OH is whole unless a note says otherwise. A layer's band edges are calculated apart, in the same functional on a k-mesh, and lined up by the potential at its inner atoms. They are the bulk material's, and lack a thin layer's confinement, though a monolayer's are those of the lone sheet. A crystal's have r²SCAN's shift from spin–orbit coupling, which nothing else has, and a glass's lie in the tails of its bands. Against 10 measured activation energies of H₂'s reaction with dangling bonds and of the H's loss, with zero-point terms, HSE06 was 0.35 eV off on average (16% of their size). That missed our marks, but beat predicting no change between like cases. The others' mean misses were: HISS 0.36 eV (17%), r²SCAN 0.39 eV (18%). At the Si and Ge of a channel, its barriers counted from H₂ in the gas were on average 0.33 eV too low (21%), and its energies to free an H atom 0.48 eV too high (18%). Some of the measured barriers count from H₂ dissolved in the oxide, which could move that first error by 0.1 eV (6%) either way. Those are all in Si, SiGe, SiC or SiO₂, and no other material's, passivant's or step's energy was checked. r²SCAN's anharmonic X–H stretches were on average 2.6% from 12 measured ones, some of them on free surfaces. That failed our check, as it did no better between like cases than predicting no change. Against 10 measured levels of dangling bonds at Si and SiC under SiO₂, HSE06 was 0.58 eV off on average (28% of the gap). That failed our check, as it did no better between like cases than predicting no change. On Si its +1/0 levels were on average 0.31 eV too low (28%), and its 0/−1 levels 0.13 eV too high (12%). On SiC those of a C adatom over a second-layer C, which may not be the measured centre, were 2.01 eV too high (62%). Against 46 measured levels of main-group defects in bulk crystals, placed in the middle of such stacks' channels, HSE06 gave a value for 43, and was 0.13 eV off on average (7% of the gap). That missed our marks, but beat predicting no change between like cases. Against 24 measured levels of transition metals placed likewise, HSE06 was 0.18 eV off on average (13% of the gap). That passed our check. Against 9 measured levels in insulators, which are less surely assigned, HSE06 gave a value for 7, and was 0.54 eV off on average (8% of the insulator's calculated gap), mostly too low. That missed our marks, but beat predicting no change between like cases. Against 36 measured valence offsets at insulators, HSE06 was 0.73 eV off on average (36% of their size), mostly too low. That missed our marks, but beat predicting no change between like cases. HSE06's isotropic hyperfine couplings were a median of 22% from 9 measured ones. That missed our marks, but beat predicting no change between like cases. For Si₃N₄ on Si(111), the HSE06 barrier for holes from Si into amorphous Si₃N₄, as a mean over its interfaces, is 0.50 eV (26%) under the median of 5 laboratories' measurements. For Si₃N₄ on Si(111), the HSE06 barrier for electrons from the valence edge of Si into amorphous Si₃N₄, as a mean over its interfaces, is 0.13 eV (4%) under one laboratory's measurement. At the nitride's K centre (a dangling bond on Si with three N behind it), HSE06 had the neutral's spin on that Si, as measured, at 6 of 6 sites, and the measured negative U at 2 of 6 sites (with no value at 1). The mean of its two levels was 1.22 eV too low (27% of the gap). This is no independent check. "], "members": [{"member": "F", "note": "At mid-gap HSE06 has the charge −1 when bare, and 0 with the passivant. The stack was built round an H atom at this site, so a larger passivant may have less room than one that was there as the insulator grew.", "HSE06": 0.64, "HISS": 0.6, "r²SCAN": 0.65}, {"member": "H", "note": "At mid-gap HSE06 has the charge −1 when bare, and 0 with the passivant.", "HSE06": -0.63, "HISS": -0.71, "r²SCAN": -0.46}, {"member": "S in place of the N", "note": "At mid-gap HSE06 has the charge −1 when bare, and 0 with the passivant.", "HSE06": 0.87, "HISS": 0.91, "r²SCAN": 1.11}], "agreement": {"margin": 0.05, "all methods": {"on_each_member's_sign": {"agree": 3, "disagree": 0}, "on_each_pair's_order": {"agree": 3, "disagree": 0}}, "HISS against HSE06": {"on_each_member's_sign": {"agree": 3, "disagree": 0}, "on_each_pair's_order": {"agree": 3, "disagree": 0}, "mean_difference": -0.0267, "mean_absolute_difference_as_percent_of_the_mean_size": 7.5, "mean_absolute_difference_in_changes_between_members_as_percent_of_their_mean_size": 8.0}, "r²SCAN against HSE06": {"on_each_member's_sign": {"agree": 3, "disagree": 0}, "on_each_pair's_order": {"agree": 3, "disagree": 0}, "mean_difference": 0.14, "mean_absolute_difference_as_percent_of_the_mean_size": 19.6, "mean_absolute_difference_in_changes_between_members_as_percent_of_their_mean_size": 15.3}}}]}